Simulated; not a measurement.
{"formula": "Pd2InF8", "space_group": "C2/m", "property": "band gap", "method": {"name": "HSE06, without phonons or spin–orbit coupling", "program": "dft", "known_error": "In our tests HSE06 left no gap in two magnets that are measured to have one of about 1 eV or more."}, "notes": ["The calculation keeps the crystal's symmetry, so it could miss a gap that needs orbitals or charges to order, or atoms to pair.", "Spin–orbit coupling, which is left out, can open a gap in a partly filled 4d or 5d shell.", "The remaining notes are on the crystal's structure and ground state.", "Without a U, r²SCAN+rVV10 can turn an insulating oxide or halide with moments into a metal.", "r²SCAN+rVV10 can give a metal moments that are too large, or that the real one lacks, and can choose the wrong order."], "structure": {"cell": {"a": 8.987, "b": 6.811, "c": 4.84, "beta": 99.92}, "sites": [["Pd", "4i", 0.3722, 0, 0.7388], ["In", "2a", 0, 0, 0], ["F", "4i", 0.1511, 0, 0.726], ["F", "4i", 0.4103, 0, 0.2507], ["F", "8j", 0.129, 0.2101, 0.2479]], "relaxed_in": "r²SCAN+rVV10", "starting_structure": "a calculated one from the Alexandria database"}, "values": {"band_gap_eV": 0.0, "sizes_of_the_largest_moments_within_atomic_spheres_μB": {"Pd": 0.31}}, "ground_state": {"method": "r²SCAN+rVV10", "program": "dft", "energy_above_hull_meV_per_atom": 85, "band_gap_eV": 0.0, "magnetic_order": "antiferromagnetic"}, "run_times": {"this_property": ["HSE06 single point with band energies (22 atoms, 60 k-points, bands at 8 k-points, spin-polarised): 14 min on 16 vCPUs (AMD EPYC).", "HSE06 single point with band energies (22 atoms, 60 k-points, bands at 8 k-points, spin-polarised): 7.7 min on 32 vCPUs (AMD EPYC).", "PBEsol+U single point, 2 runs (22 atoms, 12 k-points, spin-polarised): 7 s each on 4 vCPUs (AMD EPYC).", "PBEsol+U search for the lowest filling of the orbitals (22 atoms, 12 k-points, spin-polarised, light settings): 2.6 min on 4 vCPUs (AMD EPYC).", "Together these used 8.2 vCPU-hours."]}}